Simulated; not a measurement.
{"formula": "La2Ag3Al", "space_group": "Fmmm", "property": "Bader charges", "method": {"name": "r²SCAN, with Bader's analysis of the density", "program": "our DFT code", "known_error": "In our tests on over 100 crystals, our DFT code's and VASP's mean charges of an element differed by 0.01 e in the median, and by about 0.3 e at most, in perchlorates, where our DFT code's match a calculation with all the electrons."}, "notes": ["A Bader charge is not an oxidation state: in a salt it's usually smaller, and in an alloy it also counts how the atoms share the space.", "Our own script averages the atoms' charges, and gives any maximum of the density on a bond between two like atoms of a non-metal or metalloid to those atoms.", "Electrons between the atoms, as in an electride, count as an atom's unless the density has a maximum there."], "caution": "The crystal's structure or ground state is in some doubt; see the notes after the results.", "structure": {"cell": {"a": 7.418, "b": 9.535, "c": 16.648}, "sites": [["La", "8f", 0.25, 0.25, 0.25], ["La", "8g", 0.2393, 0, 0], ["Ag", "8i", 0, 0, 0.1713], ["Ag", "16m", 0, 0.2414, 0.4152], ["Al", "8i", 0, 0, 0.3342]], "relaxed_in": "r²SCAN", "starting_structure": "a calculated one from the Alexandria database"}, "values": {"mean_charges_e": {"La": 1.41, "Ag": -0.98, "Al": 0.1}, "mean_basin_volumes_Å3": {"La": 23.6, "Ag": 26.5, "Al": 20.4}}, "ground_state": {"method": "r²SCAN", "program": "our DFT code", "energy_above_hull_meV_per_atom": 45, "magnetic_order": "none"}, "notes_on_the_results": {"notes": ["The remaining notes are on the crystal's structure and ground state.", "Another structure of this formula, one built by analogy with a form of Sm₂Ag₃Al, in space group Cm, lies 29 meV per atom below the crystal."]}, "run_times": {"this_property": ["Our DFT code, r²SCAN single point with Bader charges (12 atoms, 320 k-points): 26 s on 16 vCPUs (Intel Xeon)."]}}